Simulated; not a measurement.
{"material": "amorphous Ba₀.₆Al₀.₄O₁.₂ on InGaAs₂", "family": "amorphous insulators on silicon, germanium and other cubic channels", "design": {"channel": "InGaAs2", "host": "Ba", "guest": "Al", "share": 0.4, "nitrogen": 0}, "what": "band alignment of amorphous Ba₀.₆Al₀.₄O₁.₂ and InGaAs₂(001), as the mean of 10 stacks", "method": "A stack is periodic, with two abrupt interfaces on InGaAs₂(001), and has no native oxide, interlayer or hydrogen. No fixed charge is added. Both of the channel's faces end in Ga and In. The insulator has just enough extra anions to take the electrons of the faces' cut bonds. The channel is an unstrained, ordered cell of eight atoms, and not a random alloy. The insulator was melted and quenched between the faces by the learned potential PET-MAD, with every mass set to 25 u, under restraints that keep the channel whole, its back bonds free of anions, the anions apart and the film unpolarised. Then r²SCAN relaxed it for up to about eight steps at one k-point, with the channel's inner planes held, and lined up the two sides by the potentials at their atoms. The insulator's edges are medians over 6 cells of the glass alone, which PET-MAD quenched and r²SCAN relaxed. They are from PBE0 with 1/ε∞ of exact exchange, in one snapshot of PET-MAD's zero-point and 300 K vibrations. The channel's edges are HSE06's at r²SCAN's lattice, with the valence edge raised as spin–orbit coupling raises r²SCAN's. The code is our DFT code, but for the channel's lattice and spin–orbit shift and the glass's ε∞, which are VASP's. VASP is version 6.6.1, in our patched build r9 for the channel, and our patched build r10 for the permittivity. Stacks and cells of the glass are tested by their structures, with limits of our own, and those that fail are left out of the means. A stack fails if no chain of bonds leads through its insulator, if it holds a molecule of N₂, or if it partly crystallised. A cell of the glass fails for either of the last two reasons, and also counts as partly crystallised if neighbouring cations' bond-order vectors q₆ overlap by over 0.5 on average. One with a bond between two anions is also run in r²SCAN on 2×2×2 k-points, and fails unless it has a gap of at least 0.5 eV there. Any that fail several tests are counted under only one. The method's own check against measurements was made without these tests. PET-MAD gives forces in two ways, as the gradient of its energy and by a quicker direct prediction, which needn't agree with it. The glass alone was quenched with the gradient. The stacks, and the glasses in the method's own check against measurements, were quenched with the direct forces. On average, the middles of the stacks' films are 90% as dense as the glass. The optical permittivity is from r²SCAN in VASP.", "check_against_measurements": {"summary": "This method failed its check, against internal photoemission from one group on 12 channels and photoemission from seven groups on silicon. Between channels, a change in the insulator's conduction edge over the channel's valence edge was 0.68 eV off (root mean square), where 0.5 was allowed and predicting no change gives 0.70. A change of insulator was 0.69 eV off for electrons, against 0.64, and 0.87 for holes, against 0.92. Without silica, both were about twice as far off as predicting no change. Against internal photoemission, the conduction edges of insulators other than silica lay 0.5 eV too low on silicon, on average, and 0.5 eV too high on germanium. Barriers for holes were 0.7 eV too high on average, and Al₂O₃'s and HfO₂'s on silicon 0.9 to 2.3 eV too high. Nine of the alloy channels weren't compared, SiGe among them. The channel's gap, which the barrier for electrons subtracts, is unchecked, as are the density, the permittivity and the bonds.", "properties": {}}, "caveats": ["The potential feels no long-range field, and it sets where the ions near the interface end up, and so the interface's dipole. Melting eight pairs again in r²SCAN moved their mean barriers by up to 0.7 eV, and the standard errors leave that out.", "A stack has a gap if r²SCAN gives it over 0.3 eV at its one k-point. The others are averaged in, and the mean is unsound if they are the majority.", "By our own rule, a cell is partly crystallised if its cations' strongest Bragg peak is over half a perfect crystal's. Glassy ones have 0.15 to 0.4 of it, and some lie between.", "The hybrid's gaps of these glasses can miss those of real films by about 2 eV either way. Silica's is 9.9 eV against a measured 8.9 (Afanas'ev and Stesmans, 2000)."], "percent_of_stacks_with_a_gap": 100.0, "channel_gap_ev": 0.52, "values": {"electron_barrier_ev": 2.825, "hole_barrier_ev": 1.972, "insulator_gap_ev": 5.317, "density_g_cm3": 4.589, "optical_permittivity": 3.132}, "standard_errors_of_sampling": {"electron_barrier_ev": 0.167, "hole_barrier_ev": 0.175, "insulator_gap_ev": 0.176, "density_g_cm3": 0.02, "optical_permittivity": 0.014}, "standard_deviation_between_stacks_ev": 0.44, "with_the_glass_edges_from": {"r2scan": {"electron_barrier_ev": 2.171, "hole_barrier_ev": 0.648}, "hse06": {"electron_barrier_ev": 2.369, "hole_barrier_ev": 1.354}, "dielectric_dependent_pbe0_at_rest": {"electron_barrier_ev": 2.893, "hole_barrier_ev": 2.143}}, "tests_of_the_structures": {"stacks": {"calculated": 10, "passed": 10}, "cells_of_the_glass": {"calculated": 6, "passed": 6}}, "definitions": "The barrier for holes is the channel's valence edge less the insulator's, and that for electrons is the insulator's conduction edge less the channel's. By our own rule, the glass's valence edge passes over one filled level for every 20 anions, which in oxides usually puts it 0.2 to 0.7 eV under the highest, and with nitrogen can put it further. Its conduction edge passes over up to as many empty levels that are spread over fewer than ten atoms.", "run_times": ["r²SCAN and HSE06 on the channel's crystal in our DFT code (8 atoms): 279 s on 16 vCPUs (AMD EPYC).", "melt and quench of the insulator on the channel with PET-MAD, 10 runs (243 atoms): 943 to 1,547 s each on 16 vCPUs (AMD EPYC).", "r²SCAN relaxation of the stack in our DFT code, 10 runs (243 atoms): 413 to 947 s each on 16 vCPUs (AMD EPYC, Intel Xeon).", "melt, quench and vibrations of the glass with PET-MAD, on its energy's gradient, 6 runs (99 atoms): 3,302 to 3,413 s each on 4 vCPUs (AMD EPYC).", "r²SCAN relaxation of the glass in our DFT code, 6 runs (99 atoms): 122 to 548 s each on 16 vCPUs (AMD EPYC).", "levels of the glass in our DFT code, once with HSE06 and twice with dielectric-dependent PBE0, 6 runs (99 atoms): 200 to 406 s each on 16 vCPUs (AMD EPYC)."]}